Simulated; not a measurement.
{"film": "amorphous In–Ga–Zn oxide (In:Ga:Zn = 2:1:3)", "defect": "an oxygen vacancy", "method": "Plane-wave PAW DFT in VASP 6.6.1, with the potentials In_d, Ga_d_GW, Zn, O and H, at 450 eV, in a periodic amorphous cell of about 72 metal atoms, made self-consistent at the one k-point (¼, ¼, ¼). Each run begins with a rough one in PBEsol, which in a charged cell gives a BRMIX warning, as it starts from neutral atoms. Every run is a single point at a structure that r²SCAN relaxed in our DFT code, in a cell that a learned potential had quenched. A defect's structure is a minimum from a search about one site. It needn't be the lowest there, nor its charge the stable one. The cell has one defect for about 100 O, and a uniform background cancels any charge. Its O are matched to the perfect film's by the least movement, which also names any vacant site, and a distance from the defect is from the nearest of that site and its H. r²SCAN and LAK are meta-GGAs, and HSE06 is a screened hybrid. A shift is a core electron's binding energy, as XPS sees it, less its element's mean in the perfect cell. An initial-state shift has no hole, and is that of the depth of r²SCAN's 1s level, for the metals too. A shift with the hole comes from the cost in total energy of taking an electron from one atom's O 1s, In 3d, Ga 2p or Zn 2p shell and out of the cell, while the valence electrons relax, without spin, and the atoms and the other core electrons are held. That cost less the 1s level's depth is set against its mean over eight O, or two atoms of that metal, drawn at random from the perfect cell, and the difference is added to the initial-state shift. A defect's cell is aligned with the perfect one on the levels of the half of the atoms that lie furthest from the defect. The atoms described are any hydroxyl's O, the nearest metal to any H on metal and, where electrons are trapped, the nearby metal or pair of metals whose spheres gain most s electrons in r²SCAN. Beside an H, those must also match the metals that hold the electrons in our DFT code. If that leaves no O or no metal, the most changed one is added, which is that within 4 Å whose 1s level the defect moves most, up or down. In, Ga and Zn count as bonded to O within 2.65, 2.35 and 2.5 Å, and to H within 2.45, 2.2 and 2.25, and H to O within 1.3.", "film's_making": "The film is modelled by 7 cubic, periodic and stoichiometric cells of 162 atoms, with no surface and no hydrogen of their own. A learned potential cooled each from a melt, at 10 K/ps from 1,900 to 700 K, at no pressure. 3 more of this film's cells were dropped for beginning to crystallise. r²SCAN relaxed the cells to zero pressure, though a cube keeps a shear stress of about 1 GPa, and aged them: it put a vacancy (neutral, and +2) or a proton at each O, or a hydride beside each metal atom, relaxed, undid that and relaxed again, and kept any form that was over 0.04 eV lower with no O–O or metal–metal bond. A wider search can still find lower ones. A sputtered or ALD film isn't made so, and its structure may differ.", "known_errors": "An initial-state shift can have the wrong sign beside a defect: in our first 450 or so defects, r²SCAN's hole added 0.4 to 1.0 eV at a hydroxyl, and took 0.3 to 1.0 eV from a metal with trapped electrons, 0.2 ± 0.1 from a hydride's metal and 0.1 ± 0.2 from an O beside a vacancy. Beside a charged defect that was alone, with no free carriers, the shifts would be roughly 0.2 eV higher for each positive charge and lower for each negative one, which can be 100% of them, and that isn't added. The few drawn atoms leave the zero of the shifts with a hole unsure by about 0.04 eV, or 8% of a shift of 0.5 eV. In five defects' cells, a cutoff of 600 eV or four k-points moved r²SCAN's shifts by at most 0.01 eV, or 2% of their mean size. Between gases, such shifts were within about 5% of those of PySCF with all electrons, though each metal had only two or three gases. No larger cell was tried, and no second code has repeated a film.", "lab_check": "Against hydroxyls' measured O 1s shifts in eight crystalline hydroxides and oxyhydroxides, r²SCAN's were 14% (0.16 eV) off on average, mostly too small, which passes our bar of 25%. LAK's and HSE06's were 12% off. In amorphous InGaZnO₄, ZnGa₂O₄ and ZnAl₂O₄, seven separations of O 1s from a metal's line, less the same in that metal's own oxide, were 92% (0.23 eV) off in r²SCAN, which misses that bar, though the sources themselves scatter by 0.1 to 0.3 eV. The shifts of metal–metal bonds in GaSe and InSe had the right sign and were 33% too small, but are too few for a test. No shift at a vacancy or a hydride was checked.", "series": "XPS shifts: oxygen vacancies in amorphous In–Ga–Zn oxide (In:Ga:Zn = 2:1:3)", "cell": {"name": "cell 4, site 155", "atoms_with_no_defect": "In24 Ga12 Zn36 O90", "side_Å": 12.63, "film's_density_g/cm³": 6.06}, "charge": "+2", "metals_about_the_vacant_site_in_the_perfect_film": "In2Zn", "atoms_within_4_Å_of_the_defect_or_described_below,_by_their_numbers_in_this_cell,_xyz_in_Å": "the vacant site: 0.00 0.00 0.00; Zn 40: -1.43 1.45 -1.26; Zn 67: 1.05 2.26 0.65; In 1: 2.17 -0.69 -1.38; O 121: 2.55 1.01 -0.02; O 98: -1.35 -2.36 -0.34; O 104: 0.05 2.61 -1.00; O 125: 0.17 1.70 2.29; O 159: -2.64 1.06 0.34; O 97: 1.25 0.69 -2.62; In 11: -2.89 -0.92 -0.21; O 139: 0.60 -1.91 -2.30; In 19: -0.11 -0.31 3.04; O 96: -2.10 -0.10 -2.32; Zn 48: -0.33 -0.35 -3.12; O 82: -0.25 -2.43 2.38; O 116: 2.99 -1.63 0.32; O 72: 2.01 -0.73 2.68; Ga 24: 3.16 -0.10 1.35; Ga 34: 0.03 -3.29 -1.20; Ga 25: 1.16 2.55 -2.56; In 7: 1.91 -2.87 1.97", "atoms": [{"line": "O 1s of atom 104", "is": "the most changed O within 4 Å", "neighbours_(and_how_many_O_each_metal_has)": "Zn at 1.90 Å (4 O), Ga at 1.92 Å (4 O), Zn at 1.96 Å (4 O), In at 2.27 Å (6 O)", "from_the_defect_Å": 2.8, "in_the_perfect_film": "Ga at 1.89 Å (4 O), Zn at 1.95 Å (5 O), Zn at 1.96 Å (4 O), In at 2.18 Å (6 O)", "moved_from_there_Å": 0.18, "initial-state_shift_in_r²SCAN_eV": 0.57, "of_which_the_change_from_the_perfect_film_eV": 0.36, "shift_with_the_hole_eV": {"r²SCAN": 0.74, "LAK": 0.73, "HSE06": 0.75}}, {"line": "Zn 2p of atom 40", "is": "the most changed metal within 4 Å", "neighbours": "O at 1.90, 1.98, 1.99 and 2.04 Å; nearest metal Zn at 2.82 Å", "from_the_defect_Å": 2.39, "in_the_perfect_film": "O at 1.95, 2.02, 2.03, 2.18 and 2.25 Å; nearest metal Zn at 2.78 Å", "moved_from_there_Å": 0.4, "initial-state_shift_in_r²SCAN_eV": 0.84, "of_which_the_change_from_the_perfect_film_eV": 0.44, "shift_with_the_hole_eV": {"r²SCAN": 0.69, "LAK": 0.69, "HSE06": 0.76}}], "other_atoms_within_4_Å": {"columns": "the atom (and its neighbours), its distance from the defect in Å, its initial-state shift in r²SCAN, and the change in that from the perfect film, in eV", "rows": ["Zn 67 (4 O) 2.57 -0.10 0.10", "In 1 (5 O, was 6 O) 2.66 0.36 0.19", "O 121 (InGaZn2) 2.74 0.64 0.15", "O 98 (In2Ga) 2.74 -0.14 0.24", "O 125 (In2Zn, was In3Zn) 2.86 0.01 -0.12", "O 159 (In2Zn2) 2.86 0.59 0.25", "O 97 (InGaZn, was In2GaZn) 2.98 -0.18 -0.23", "In 11 (5 O) 3.04 0.17 0.05", "O 139 (In2GaZn) 3.05 0.58 0.15", "In 19 (6 O, was 5 O) 3.06 0.41 0.22", "O 96 (InZn4) 3.13 1.00 0.23", "Zn 48 (4 O) 3.16 0.20 -0.06", "O 82 (In3Ga) 3.41 0.12 -0.02", "O 116 (In2GaZn) 3.42 0.17 0.15", "O 72 (In3Ga) 3.42 0.31 0.00", "Ga 24 (4 O) 3.44 0.34 0.08", "Ga 34 (4 O, was 5 O) 3.50 0.14 0.07", "Ga 25 (4 O) 3.80 -0.15 -0.18", "In 7 (6 O) 3.97 0.05 -0.15"]}, "initial-state_shifts_in_r²SCAN_of_the_cell's_89_O": {"mean_change_from_the_perfect_film_of_the_11_within_4_Å_eV": 0.11, "greatest_eV": {"here": 1.0, "at_the_same_sites_in_the_perfect_film": 0.77}, "number_over_+0.8_eV": {"here": 1, "at_the_same_sites_in_the_perfect_film": 0}}, "rough_addition_to_the_shifts_beside_the_defect_if_it_were_alone,_with_no_background_or_free_carriers,_as_a_point_charge_in_the_film's_calculated_static_permittivity_eV": 0.37, "mean_seconds_for_one_hole_on_16_vCPUs,_with_the_last_two_starting_from_r²SCAN's_orbitals": {"the start in PBEsol": 200, "r²SCAN": 356, "LAK": 458, "HSE06": 2498}, "run_times": ["r²SCAN ground state, with core levels and field gradients, in VASP, 2 runs (161 to 162 atoms): 482 to 672 s each on 16 vCPUs (AMD EPYC, Intel Xeon).", "single points with a core hole in r²SCAN, then LAK, then HSE06, in VASP, 2 runs (161 atoms): 2,743 to 4,283 s each on 16 vCPUs (AMD EPYC).", "LAK ground state, with core levels and field gradients, in VASP (161 atoms): 791 s on 16 vCPUs (Intel Xeon).", "HSE06 ground state, with core levels and field gradients, in VASP (161 atoms): 2,615 s on 16 vCPUs (AMD EPYC)."]}